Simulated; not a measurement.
{"step": "CH2* → CH* + H*", "face": "Pt(111)", "about": "Part of a network of reactions for the thermal atomic layer deposition of Pt on itself. The slab was cut from the crystal at rev-vdW-DF2's lattice (a = 3.954 Å), and is 6.8 Å thick, with its lowest 50% of atoms held. In rev-vdW-DF2's tests of this slab with Cl, CO and an adatom, a finer k-mesh than the energies' moved an energy of adsorption by up to 0.02 eV (1.5%), a wider cell (where the site was the same) by 0.03 eV (1.7%), and more held layers by 0.04 eV (2.7%), where the percentages are of those energies' mean size.", "method": "Plane-wave PAW DFT in our DFT code. rev-vdW-DF2 made the structures and vibrations, from starts that learned potentials proposed, and r²SCAN+rVV10, optB88-vdW and RPBE are single points on those structures. optB88-vdW is close kin to rev-vdW-DF2, so their agreement shows little, and RPBE has no dispersion, so it binds large fragments too weakly. A star marks what is adsorbed. Each fragment is alone in its cell on a clean face, where a film that grows is crowded and rough. Energies are electronic, with no zero-point energy unless they say so. The slab is Pt76, with its lowest 38 atoms held, in a cell of 1.29 nm² by 22.5 Å, with a dipole correction. Its k-mesh is 2×2 shifted for structures and 3×3 shifted for energies, which are extrapolated from a Gaussian smearing of 0.2 eV. Each energy had a search for lower electronic states. rev-vdW-DF2's also tested for a magnet, and the other methods have spin only where it found one. Wavenumbers are with the slab held still, so by the reduced mass the stretch of a bond to one of its atoms is too low, by up to about half where that atom is much the lighter. Reactants and products are each at their lowest found, and apart, from runs that aren't among those timed here. Atoms count as bonded within 1.22 times the sum of their covalent radii plus 0.1 Å, and hollows of different stacking aren't told apart.", "search": "The learned potential PET-MAD began 18 scans and 40 guesses with the bonds half made, and refined the lowest, which it also tried at 24 other places. Another learned potential climbed from 32 copies of the lowest tops. DFT tried 2 of the lowest paths, and a lower one may exist. Moves between sites and conformers are taken to be faster than the step. One calculator jumped between all these structures, which is the likely cause of any warning on its trajectory's energy.", "known_errors": ["Against 15 barriers of small molecules on Ru, Rh, Ir and NiAl, derived from measurements (three are those of functionals that match molecular beams, one of them RPBE), the mean absolute error was 0.41 eV (46% of the mean size) in rev-vdW-DF2, 0.50 (55%) in r²SCAN+rVV10, 0.35 (39%) in optB88-vdW and 0.16 (18%) in RPBE. On average rev-vdW-DF2 put the 7 from the gas 0.56 eV (77%) too low, the 5 splittings on the surface 0.29 eV (31%) too low and the 3 recombinations 0.28 eV (22%) too high. In rev-vdW-DF2, 29 differences between them of over 0.2 eV (0.87 on average) were 58% off, and 86% had the right sign. So rev-vdW-DF2 missed our pass mark (0.2 eV and 25%, with differences under 50% off and 85% right in sign). RPBE met it. Trends between faces are barely tested. No measured case had a halogen, a precursor or a large ligand, or was on Mo or a silicide.", "A random 162 steps were searched again on PET-MAD alone, about three times as hard and from another seed. In rev-vdW-DF2 its top was over 0.1 eV lower (about 14% of a typical barrier) in 24, and that much higher in 11. Only 10 of the lower ones were converged saddles that lead to the products, and those were at most 0.5 eV lower.", "As a test of the program alone, VASP made r²SCAN+rVV10 single points on the same structures for 1099 steps of smaller fragments without spin. Its barriers differed from our DFT code's by a mean 0.004 eV (0.6% of their mean size), and by at most 0.03."], "outcome": "The top is a saddle that was converged on DFT's forces, with a negative curvature along its mode. DFT relaxations from its two sides gave the structures before and after it. Those could stop at 0.05 eV/Å, so either may be a shelf and no true minimum.", "top_above_the_reactants_eV": {"rev-vdW-DF2": 0.18, "r²SCAN+rVV10": 0.08, "optB88-vdW": 0.28, "RPBE": 0.27, "range": "0.20 eV, 99% of their mean size (0.20 eV without RPBE)"}, "reaction_energy_eV": {"rev-vdW-DF2": -0.62, "r²SCAN+rVV10": -0.77, "optB88-vdW": -0.5, "RPBE": -0.52, "range": "0.27 eV, 45% of their mean size (0.27 eV without RPBE)", "signs": "agree"}, "rates": {"about": "By transition-state theory, at kT/h over the highest in free energy of the top and the two sides, with no tunnelling, diffusion or count of equivalent paths. Where two fragments meet, a constant is per site, and is to be multiplied by both coverages. The adsorbate's atoms vibrate harmonically on a rigid slab, with imaginary modes and those under 50 cm⁻¹ raised to that, which understates the entropy of what is loosely bound.", "°C": [200, 300, 400], "forward": {"rev-vdW-DF2_zero_point_change_to_the_top_eV": -0.12, "rev-vdW-DF2_prefactor_over_the_top_at_300_°C_per_s": "5.8e+12", "log10_rate_constant_per_s": {"rev-vdW-DF2": [12.1, 12.3, 12.4], "r²SCAN+rVV10": [13.0, 13.1, 13.1], "optB88-vdW": [11.0, 11.3, 11.6], "RPBE": [11.2, 11.5, 11.7], "range": [2.0, 1.8, 1.5], "range_without_RPBE": [2.0, 1.8, 1.5]}}, "backward": {"rev-vdW-DF2_zero_point_change_to_the_top_eV": 0.02, "rev-vdW-DF2_prefactor_over_the_top_at_300_°C_per_s": "9.6e+12", "log10_rate_constant_per_s": {"rev-vdW-DF2": [4.3, 5.8, 6.9], "r²SCAN+rVV10": [3.5, 5.3, 6.5], "optB88-vdW": [4.3, 5.9, 7.0], "RPBE": [4.3, 5.8, 6.9], "range": [0.8, 0.6, 0.5], "range_without_RPBE": [0.8, 0.6, 0.5]}}}, "in_rev-vdW-DF2": {"apart": {"CH2*": "C to 2 Pt", "CH*": "C to 3 Pt", "H*": "H to 3 Pt"}, "along_the_path": {"before": {"eV_against_the_top_on_the_structures_mesh": -0.19, "parting_C1–H3_Å": 1.1, "bonded": "C to 2 Pt"}, "top": {"eV_against_the_top_on_the_structures_mesh": 0.0, "parting_C1–H3_Å": 1.35, "bonded": "C to 3 Pt; H to 1 Pt"}, "after": {"eV_against_the_top_on_the_structures_mesh": -0.56, "parting_C1–H3_Å": 2.49, "bonded": "C to 3 Pt; H to 1 Pt"}}, "at_the_top": {"bonds_to_the_slab_Å": {"C1–Pt(s)": [2.01, 2.01, 2.16], "H3–Pt(s)": [1.68]}, "own_bonds_Å": {"C1–H2": 1.1, "C1–H3": 1.35}, "bader_charge_e": -0.1, "bader_charges_e": {"C1": -0.28, "H2": 0.12, "H3": 0.06}, "work_function_eV": {"clean": 5.95, "with_it": 5.61}, "d_band_centre_of_the_bonded_atoms_when_clean_eV": -2.18, "largest_move_of_a_slab_atom_Å": 0.18, "wavenumbers_cm-1": "371i 419 445 503 595 746 1122 1851 2957", "structure_Å": "C1 0.00 0.00 1.27; H2 -0.33 -0.04 2.33; H3 1.28 0.15 1.69; Pt(s) 1.80 0.21 0.09; Pt(s) -0.57 -1.53 0.11; Pt(s) -0.91 1.36 0.11"}}, "run_times": ["a search for a fragment's poses with the learned potential PET-MAD (79 atoms): 92 s on 16 vCPUs (Intel Xeon).", "a search for a step's saddles with the learned potential PET-MAD (79 atoms): 542 s on 16 vCPUs (AMD EPYC).", "rev-vdW-DF2 search for a saddle and its ends in our DFT code, with the learned potential PET-MAD choosing the steps (79 atoms): 656 s on 16 vCPUs (AMD EPYC).", "rev-vdW-DF2 relaxation of a slab in our DFT code (76 atoms): 85 s on 16 vCPUs (Intel Xeon).", "rev-vdW-DF2 single point on a slab in our DFT code, with a search for lower electronic states, 3 runs (76 to 79 atoms): 46 to 482 s each on 16 vCPUs (AMD EPYC, Intel Xeon).", "r²SCAN+rVV10 single point on a slab in our DFT code, with a search for lower electronic states, 2 runs (76 to 79 atoms): 208 to 303 s each on 16 vCPUs (AMD EPYC).", "optB88-vdW single point on a slab in our DFT code, with a search for lower electronic states, 2 runs (76 to 79 atoms): 71 to 101 s each on 16 vCPUs (AMD EPYC, Intel Xeon).", "RPBE single point on a slab in our DFT code, with a search for lower electronic states, 2 runs (76 to 79 atoms): 57 to 78 s each on 16 vCPUs (AMD EPYC).", "searches for saddles and their ends with a learned potential, and not DFT (79 atoms): 18 s on one shared H100.", "rev-vdW-DF2 force constants of an adsorbate by finite differences in our DFT code (79 atoms): 681 s on 16 vCPUs (Intel Xeon)."]}